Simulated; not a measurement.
{"formula": "Pr3OsO7", "space_group": "Cmcm", "property": "surface energy and band edges", "of": {"face": "(1 0 1)", "terminations": ["O, with O at 0.55 Å and O at 0.82 Å beneath it as cut", "O, with O at 0.27 Å and O at 0.48 Å beneath it as cut"]}, "method": {"name": "r²SCAN on a slab", "program": "our DFT code", "known_error": "Magnets with a gap are untested, and on ten faces of other crystals ionisation energies were on average 0.8 eV too low in r²SCAN and 0.4 eV off in HSE06, and up to 1.7 and 1.1 too low."}, "notes": ["The slab was started in the crystal's magnetic order, and no other was tried at the face.", "The band edges are the crystal's own, and leave out the face's states in the gap, which either side may hold.", "The moments are sizes, for each element's outermost atoms, however deep those lie. Each is within a sphere whose radius is about 0.4 of its atom's shortest bond, so a change in that bond at the face changes the value by that alone.", "The cut breaks 13.9 Pr–O (2.40 to 2.63 Å) and 2.0 Os–O (1.98 Å) bonds per nm², for the two new faces together.", "The slab's two sides differ, so its energy and stress are their means, and any pair of numbers is in the order of the terminations.", "The slab's atoms weren't shaken in DFT, so any distortion that orders the orbitals at the face may have been missed. In our tests with a U on six faces whose ions have a choice of orbitals, shaking lowered two surface energies, by 12 and 23%.", "The band edges leave out the 4f levels of Pr, which may really lie in the gap and set the ionisation energy or the affinity.", "The slab is bare and stoichiometric. A learned potential (PET-OMat) chose its cut and starting positions, from which r²SCAN relaxed it, with its middle held. A reconstruction may have been missed.", "The remaining notes are on the crystal's structure and ground state.", "Pr is calculated as trivalent, with its 4f electrons held in the core, so their moment and levels are left out. Its PAW file is pslibrary's, regenerated with an added f projector that was set by agreement with VASP.", "Pr's filled 4f level can really lie above the anions' bands, and narrow the gap greatly.", "With spin–orbit coupling a gap in r²SCAN is usually too narrow, so it needn't be nearer the real one than the gap without.", "The ground state's values with spin–orbit coupling are our DFT code's without it, plus the changes that VASP finds in r²SCAN, since our DFT code can't add it with our PAW files that hold 4f electrons in the core.", "The magnetic orders were compared without spin–orbit coupling, which is strong on Os, and can change which is lowest.", "r²SCAN can choose the wrong magnetic order, or give one to a crystal that really has none."], "caution": "Some of these results are doubtful; see the notes after them.", "values": {"mean_surface_energy_J_per_m2": 1.11, "ionisation_energy_eV": [5.16, 4.73], "electron_affinity_eV": [3.92, 3.49], "filled_surface_states_above_valence_top_eV": 0.53, "empty_surface_states_below_conduction_bottom_eV": 0.29, "mean_tensile_surface_stress_averaged_over_directions_N_per_m": 0.5, "outer_atoms_move_out_from_slab_middle_A": [{"O": -0.15}, {"O": -0.14}], "moment_within_spheres_of_topmost_atoms_μB": [{"Os": 0.72}, {"Os": 1.55}], "their_moment_within_spheres_in_the_crystal_μB": [{"Os": 1.33}, {"Os": 1.33}]}, "structure": {"cell": {"a": 11.078, "b": 7.501, "c": 7.592}, "sites": [["Pr", "4a", 0, 0, 0], ["Pr", "8g", 0.2229, 0.3078, 0.25], ["Os", "4b", 0, 0.5, 0], ["O", "4c", 0, 0.4271, 0.25], ["O", "8g", 0.1313, 0.0282, 0.25], ["O", "16h", 0.124, 0.3157, 0.5381]], "relaxed_in": "r²SCAN", "starting_structure": "a calculated one from the Materials Project", "slab": {"atoms": 264, "thickness_A": 18.8, "surface_cell": {"a": 15.0, "b": 15.38, "gamma": 119.2}}}, "ground_state": {"method": "r²SCAN", "program": "our DFT code", "energy_above_hull_meV_per_atom": 0, "magnetic_order_without_4f_moments": "antiferromagnetic"}, "notes_on_the_results": {"notes": ["A calculation of the band edges in HSE06 failed.", "The surface stress isn't converged with thickness: a thinner slab gives 0.7 N/m.", "The values leave out spin–orbit coupling, which takes the crystal's gap from 1.24 to 0.91 eV, and can move both band edges.", "Another cut of this face, which the learned potential puts about as low or lower, wasn't calculated to the end or failed a check.", "The remaining notes are on the crystal's structure and ground state.", "The ground state's band edges weren't searched for again with spin–orbit coupling, so its gap with that may be too wide.", "Without a U, the gap in r²SCAN of a compound with moments on an open d shell can be several times too narrow."]}, "run_times": {"this_property": ["The learned potential PET-OMat, first guess at the structure, which DFT may not use (44 atoms): 11 s on 4 vCPUs (AMD EPYC).", "The learned potential PET-OMat, screening and relaxations of candidate slabs, 4 runs: from 2.5 min (at most 96 atoms, 1 face) to 14 min (at most 200 atoms, 8 faces) on 16 vCPUs (AMD EPYC), summing to 28 min.", "Our DFT code, r²SCAN single point, 22 runs (spin-polarised): from 21 s (44 atoms, 18 k-points) to 14 min (264 atoms, 4 k-points, cell with vacuum) on 16 vCPUs, summing to 96 min.", "Our DFT code, r²SCAN single point (132 atoms, 45 k-points, spin-polarised, cell with vacuum): 14 min on 32 vCPUs (AMD EPYC).", "Our DFT code, r²SCAN relaxation in a fixed cell, 6 runs (spin-polarised, cell with vacuum): from 1.7 min (44 atoms, 9 k-points, 7 steps) to 34 min (176 atoms, 4 k-points, 18 steps) on 16 vCPUs (AMD EPYC), summing to 65 min.", "Our DFT code, r²SCAN relaxation in a fixed cell, 2 runs (264 atoms, 4 k-points, spin-polarised, cell with vacuum, 10 steps): 13 to 14 min each on 32 vCPUs (AMD EPYC).", "Our DFT code, r²SCAN single point with band energies, 5 runs (spin-polarised): from 20 s (44 atoms, 12 k-points, bands at 1 k-point) to 33 min (264 atoms, 4 k-points, bands at 14 k-points, cell with vacuum) on 16 vCPUs (AMD EPYC), summing to 80 min.", "Our DFT code, HSE06 single point with band energies (44 atoms, 12 k-points, bands at 5 k-points, spin-polarised): 12 min on 32 vCPUs (AMD EPYC).", "Our DFT code, HSE06 single point, out of memory, 2 runs (176 atoms, 4 k-points, spin-polarised, cell with vacuum): 41 s to 2.5 min each on 16 vCPUs (AMD EPYC).", "Our DFT code, HSE06 single point, unfinished (88 atoms, 6 k-points, spin-polarised, cell with vacuum): 5.0 h on 32 vCPUs (AMD EPYC).", "Our DFT code, HSE06 single point (44 atoms, 9 k-points, spin-polarised, cell with vacuum): 63 min on 16 vCPUs (AMD EPYC).", "Together these used 278 vCPU-hours.", "These runs were for 4 cuts of its faces together."]}}